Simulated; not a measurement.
{"stack": "amorphous SiO₂ on β-Ga₂O₃(-201)", "model": "The clean cell has 249 atoms and is 10.6 × 10.6 Å in the plane. It repeats 14 Å of β-Ga₂O₃ and 13 Å of amorphous SiO₂, with no vacuum. The periodic stack has 14 Å of β-Ga₂O₃(-201), at its own lattice, and 13 Å of amorphous SiO₂, with two abrupt interfaces and no hydrogen. The glass was melted and quenched between the crystal's faces, with springs to keep the crystal whole, on the learned potential NEP89, and then annealed on the learned potential PET-MAD, while a restraint kept the layers from polarising along the normal. This one was chosen from 8 that r²SCAN relaxed, by their energies, gaps, built-in fields and odd coordinations. r²SCAN aged it by keeping whichever of 210 local disturbances lowered it, and relaxed its atoms and its period. In r²SCAN its highest filled orbital is a tail state, mostly on one O atom. It is one model of many possible local structures. In HSE06 the clean stack has filled states on O up to 0.4 eV over the crystal's valence edge, which can take a hole from a defect.", "method": "Plane-wave PAW DFT, with waves that fade out about a cutoff of 510 eV and end at 561, the one k-point (¼, ¼, ¼) and 0.01 eV of Gaussian smearing. The meta-GGA r²SCAN and the screened hybrid HSE06 each relaxed all the atoms, at a fixed lattice. A layer's band edges are calculated apart, in the same functional on a k-mesh, and lined up by the potential at its inner atoms. They are the bulk material's, and lack a thin layer's confinement, though a monolayer's are those of the lone sheet. A crystal's have r²SCAN's shift from spin–orbit coupling, which nothing else has, and a glass's lie in the tails of its bands. The edges of β-Ga₂O₃ are its own crystal's, with the stack's lattice, over the whole zone and with r²SCAN's shift from spin–orbit coupling. The edges of amorphous SiO₂ are the mean highest filled and lowest empty levels of 6 bulk cells of about 110 atoms, less any on an atom that lacks a bond. They lie in its bands' tails, lack spin–orbit coupling, and in HSE06 scatter by 0.03 and 0.02 eV. Learned potentials quenched those cells, which were picked from more for a low energy and a wide gap, and DFT relaxed them.", "known_errors": "Against 36 measured valence offsets at insulators, HSE06 was 0.73 eV off on average (36% of their size), mostly too low. That missed our marks, but beat predicting no change between like cases. Against 21 measured barriers for electrons, counted from either edge of the channel, HSE06 was 0.62 eV off on average (19% of their size). That missed our marks, but beat predicting no change between like cases. Laboratories differ by over 1 eV on several of these pairs, and many samples have an interlayer that these stacks lack. This stack's HSE06 barrier for holes from β-Ga₂O₃ into amorphous SiO₂, as a mean over its interfaces, is 0.39 eV (39%) under the median of 3 laboratories' measurements, which span 0.8 eV. So small an interface with a glass has a dipole of its own: over the unstrained models of SiO₂ on Si(001), HSE06's barrier for holes runs from 3.4 to 4.1 eV, a range of 18%. G₀W₀'s edges aren't shown to be better than the hybrids'. It has no vertex terms or vibrations, its gap of Si is 1.41 eV, or 26% over the 1.12 measured at room temperature, and a start from r²SCAN made seven crystals' gaps 6 to 15% narrower.", "band_offsets": [{"at": "interface 1, β-Ga₂O₃(-201) under amorphous SiO₂", "from": "β-Ga₂O₃", "into": "amorphous SiO₂", "barrier for holes, eV": {"HSE06": 0.86, "HISS": 0.91, "TASK": 0.96, "r²SCAN": 0.87}, "barrier for electrons, eV": {"HSE06": 2.42, "HISS": 2.28, "TASK": 3.32, "r²SCAN": 2.47}}, {"at": "interface 2, β-Ga₂O₃(-201) over amorphous SiO₂", "from": "β-Ga₂O₃", "into": "amorphous SiO₂", "barrier for holes, eV": {"HSE06": 0.36, "HISS": 0.37, "TASK": 0.42, "r²SCAN": 0.33}, "barrier for electrons, eV": {"HSE06": 2.92, "HISS": 2.82, "TASK": 3.86, "r²SCAN": 3.01}}], "layers": [{"material": "β-Ga₂O₃", "heights_angstrom": [0.0, 14.2], "bulk_gap_eV": {"HSE06": 4.19, "HISS": 5.35, "TASK": 4.22, "r²SCAN": 3.02}, "the edges' shifts by G₀W₀ from HSE06, in the bulk crystal, eV": {"valence": -1.09, "conduction": 0.18}, "HSE06's slope of an electron's energy along z, eV/nm, by a fit that is drawn towards zero where the sites scatter": 0.08}, {"material": "amorphous SiO₂", "heights_angstrom": [14.2, 27.1], "bulk_gap_eV": {"HSE06": 7.47, "HISS": 8.54, "TASK": 8.5, "r²SCAN": 6.36}, "HSE06's slope of an electron's energy along z, eV/nm, by a fit that is drawn towards zero where the sites scatter": 0.3}], "this_cell's_own_gap_at_its_k_point_eV": {"HSE06": 4.48, "HISS": 5.5, "TASK": 4.38, "r²SCAN": 3.29}, "structure_in_HSE06": {"lattice_angstrom": [[10.586, 0.0, 0.0], [0.325, 10.581, 0.0], [0.0, 0.0, 27.075]], "symbols": ["Ga", "Ga", "Ga", "Ga", "Ga", "Ga", "Ga", "Ga", "Ga", "Ga", "Ga", "Ga", "Ga", "Ga", "Ga", "Ga", "Ga", "Ga", "Ga", "Ga", "Ga", "Ga", "Ga", "Ga", "Ga", "Ga", "Ga", "Ga", "Ga", "Ga", "Ga", "Ga", "Ga", "Ga", "Ga", "Ga", "Ga", "Ga", "Ga", "Ga", "Ga", "Ga", "Ga", "Ga", "Ga", "Ga", "Ga", "Ga", "Ga", "Ga", "Ga", "Ga", "Ga", "Ga", "Ga", "Ga", "Ga", "Ga", "Ga", "Ga", "O", "O", "O", "O", "O", "O", "O", "O", "O", "O", "O", "O", "O", "O", "O", "O", "O", "O", "O", "O", "O", "O", "O", "O", "O", "O", "O", "O", "O", "O", "O", "O", "O", "O", "O", "O", "O", "O", "O", "O", "O", "O", "O", "O", "O", "O", "O", "O", "O", "O", "O", "O", "O", "O", "O", "O", "O", "O", "O", "O", "O", "O", "O", "O", "O", "O", "O", "O", "O", "O", "O", "O", "O", "O", "O", "O", "O", "O", "O", "O", "O", "O", "O", "O", "O", "O", "O", "O", "O", "O", "Si", "Si", "Si", "Si", "Si", "Si", "Si", "Si", "Si", "Si", "Si", "Si", "Si", "Si", "Si", "Si", "Si", "Si", "Si", "Si", "Si", "Si", "Si", "Si", "Si", "Si", "Si", "Si", "Si", "Si", "Si", "Si", "Si", "O", "O", "O", "O", "O", "O", "O", "O", "O", "O", "O", "O", "O", "O", "O", "O", "O", "O", "O", "O", "O", "O", "O", "O", "O", "O", "O", "O", "O", "O", "O", "O", "O", "O", "O", "O", "O", "O", "O", "O", "O", "O", "O", "O", "O", "O", "O", "O", "O", "O", "O", "O", "O", "O", "O", "O", "O", "O", "O", "O", "O", "O", "O", "O", "O", "O"], "positions_angstrom": [[10.26, 2.91, 0.67], [6.38, 8.85, 1.34], [8.0, 0.61, 0.38], [4.1, 6.85, 0.31], [1.76, 4.78, 0.7], [9.69, 5.48, 2.55], [7.44, 3.25, 2.31], [5.32, 1.23, 2.35], [3.52, 9.62, 2.42], [1.49, 7.56, 2.43], [9.03, 8.48, 2.28], [6.58, 6.12, 2.34], [4.55, 4.1, 2.22], [2.47, 2.11, 2.41], [0.15, 0.09, 2.28], [10.23, 2.7, 4.2], [6.19, 9.06, 4.27], [8.03, 0.62, 4.18], [4.04, 6.89, 4.27], [1.84, 4.83, 4.24], [9.94, 7.32, 5.29], [7.78, 5.23, 5.3], [5.6, 3.08, 5.28], [3.42, 0.94, 5.31], [1.55, 9.42, 5.23], [9.39, 10.04, 7.04], [7.2, 7.93, 7.11], [5.06, 5.79, 7.1], [2.9, 3.67, 7.12], [0.7, 1.56, 7.09], [10.51, 4.55, 7.11], [8.3, 2.46, 7.08], [6.1, 0.36, 7.13], [4.23, 8.8, 7.12], [2.08, 6.67, 7.09], [9.94, 7.28, 8.83], [7.78, 5.15, 8.91], [5.6, 3.07, 8.97], [3.38, 0.95, 8.97], [1.51, 9.39, 8.86], [9.35, 1.33, 9.93], [7.43, 9.82, 9.95], [5.27, 7.67, 9.96], [3.13, 5.52, 9.98], [0.96, 3.42, 10.04], [8.78, 4.14, 11.98], [6.42, 1.84, 11.97], [4.67, 10.45, 11.95], [2.7, 8.37, 11.74], [0.5, 6.18, 11.69], [10.22, 9.17, 11.61], [7.98, 7.03, 11.61], [5.74, 4.92, 11.8], [3.54, 2.8, 12.01], [1.49, 0.7, 11.9], [9.12, 1.41, 12.91], [7.48, 9.51, 13.52], [5.38, 7.64, 13.72], [3.09, 5.68, 13.59], [0.84, 3.54, 13.73], [10.1, 2.81, 6.07], [3.27, 5.42, 8.12], [6.02, 9.16, 6.09], [1.1, 3.32, 8.16], [3.85, 7.03, 6.11], [7.61, 9.68, 8.08], [1.68, 4.92, 6.1], [7.9, 0.72, 6.05], [5.45, 7.55, 8.1], [9.5, 1.22, 8.09], [4.44, 4.25, 6.09], [2.68, 8.21, 8.1], [0.54, 6.09, 8.12], [8.73, 8.51, 6.0], [8.95, 3.96, 8.16], [6.59, 6.42, 6.03], [2.26, 2.14, 6.09], [4.85, 10.36, 8.11], [6.77, 1.88, 8.16], [0.06, 0.04, 6.02], [5.1, 1.41, 5.88], [7.29, 3.55, 5.87], [6.1, 4.72, 8.32], [8.25, 6.82, 8.3], [1.03, 7.77, 5.85], [9.47, 5.65, 5.89], [1.7, 0.49, 8.33], [3.22, 9.84, 5.85], [3.92, 2.62, 8.38], [10.41, 8.96, 8.25], [6.99, 8.09, 10.4], [6.37, 0.11, 3.64], [2.63, 3.88, 10.61], [0.42, 1.77, 10.58], [4.82, 5.97, 10.47], [2.32, 6.55, 3.79], [9.15, 10.25, 10.41], [0.13, 4.39, 3.74], [4.54, 8.55, 3.68], [8.53, 2.29, 3.66], [9.52, 10.07, 3.27], [8.32, 2.29, 11.26], [5.98, 0.36, 10.82], [2.04, 6.76, 10.77], [7.2, 8.02, 2.98], [0.78, 1.54, 3.31], [2.97, 3.7, 3.39], [10.37, 4.57, 10.93], [5.07, 5.69, 3.39], [4.19, 8.91, 10.69], [7.95, 5.34, 3.46], [3.15, 1.14, 10.79], [7.67, 5.2, 10.78], [9.83, 7.3, 10.68], [3.48, 0.76, 3.47], [5.63, 3.24, 10.82], [1.71, 9.32, 3.33], [5.78, 2.88, 3.47], [10.03, 7.3, 3.42], [1.32, 9.41, 10.69], [2.94, 10.0, 12.68], [8.97, 6.55, 1.06], [4.12, 2.39, 1.49], [6.97, 3.68, 13.17], [4.76, 1.59, 12.78], [10.76, 8.9, 1.27], [6.29, 4.49, 1.48], [0.69, 7.86, 12.83], [8.96, 5.94, 12.94], [2.07, 0.34, 1.22], [5.14, 10.12, 1.54], [8.65, 8.64, 12.46], [9.07, 3.88, 1.59], [0.83, 6.0, 1.69], [10.38, 0.17, 12.63], [1.93, 2.31, 12.93], [4.2, 4.42, 12.83], [6.37, 6.47, 12.63], [6.94, 1.65, 1.41], [3.04, 8.01, 1.39], [1.42, 5.16, 13.02], [9.69, 3.1, 13.34], [5.82, 7.19, 0.92], [7.48, 0.74, 13.33], [5.7, 9.37, 13.18], [1.43, 3.04, 1.12], [3.51, 5.18, 0.84], [8.05, 9.41, 0.91], [3.65, 7.28, 13.01], [9.78, 1.13, 0.85], [0.94, 1.72, 24.38], [8.4, 6.57, 14.41], [0.36, 8.79, 26.7], [6.94, 1.56, 21.07], [0.6, 3.45, 19.73], [2.11, 2.01, 17.3], [4.39, 5.59, 21.93], [0.54, 7.88, 14.46], [10.76, 6.27, 18.75], [5.22, 7.19, 24.37], [2.16, 9.78, 22.81], [8.42, 2.74, 18.87], [4.39, 9.89, 24.64], [7.89, 5.47, 19.11], [6.97, 3.86, 14.82], [3.8, 10.12, 18.29], [4.13, 0.82, 22.16], [4.87, 5.91, 18.81], [6.74, 9.81, 18.01], [9.0, 9.8, 20.27], [4.85, 8.04, 16.77], [9.78, 6.05, 26.77], [2.26, 0.16, 26.67], [4.17, 4.1, 16.4], [0.99, 9.21, 18.93], [9.0, 0.25, 24.89], [8.27, 6.23, 24.13], [9.82, 8.66, 22.76], [2.33, 3.34, 22.33], [0.47, 10.44, 16.1], [8.09, 1.27, 16.4], [1.5, 5.49, 15.94], [7.3, 4.36, 22.02], [4.25, 7.15, 18.0], [7.38, 7.85, 14.52], [1.69, 1.41, 25.8], [8.06, 4.15, 18.19], [5.52, 8.78, 24.61], [5.49, 3.97, 15.49], [5.35, 10.14, 18.83], [1.19, 0.59, 23.28], [8.88, 1.74, 17.71], [0.88, 8.8, 22.53], [4.51, 6.87, 22.91], [9.69, 2.85, 19.86], [3.9, 9.38, 16.84], [1.28, 2.94, 18.34], [6.38, 8.49, 17.15], [10.7, 4.64, 26.72], [9.14, 6.42, 18.7], [1.38, 3.06, 21.06], [2.58, 9.45, 19.14], [4.83, 7.25, 15.41], [3.54, 2.3, 22.13], [6.85, 0.36, 16.9], [4.48, 4.59, 17.92], [1.14, 1.14, 16.3], [3.05, 9.19, 24.02], [7.06, 2.2, 19.57], [3.32, 10.27, 21.72], [5.73, 4.72, 22.16], [5.5, 0.87, 21.31], [0.75, 7.66, 19.28], [7.69, 0.74, 25.66], [0.75, 4.19, 15.44], [9.95, 1.6, 24.74], [9.32, 7.35, 23.56], [4.08, 10.44, 26.13], [3.01, 1.06, 18.21], [3.14, 5.16, 15.64], [10.54, 10.09, 19.83], [3.22, 2.8, 16.44], [6.73, 6.66, 24.25], [1.65, 6.86, 15.06], [0.5, 9.56, 17.44], [7.32, 2.74, 22.09], [7.64, 2.55, 15.52], [0.94, 5.93, 17.37], [1.49, 3.09, 23.71], [9.28, 10.01, 23.5], [8.11, 0.46, 21.11], [6.46, 6.14, 18.82], [7.98, 9.54, 19.03], [0.54, 5.06, 19.74], [7.78, 5.25, 15.16], [3.03, 4.79, 22.34], [1.79, 9.37, 26.33], [0.23, 7.24, 26.31], [4.52, 0.54, 23.71], [9.09, 8.56, 21.31], [4.29, 5.89, 20.32], [8.72, 5.81, 25.6], [9.92, 9.71, 25.92], [4.29, 6.7, 25.58], [9.25, 0.4, 15.63], [9.76, 7.22, 15.04], [0.84, 9.38, 14.95], [7.89, 4.98, 20.65], [8.26, 4.93, 23.17]]}, "run_times": ["r²SCAN relaxation (249 atoms): 51 s on 16 vCPUs (AMD EPYC).", "r²SCAN single point with a search for lower states in the DFT code (249 atoms): 101 s on 16 vCPUs (AMD EPYC).", "HSE06 relaxation (249 atoms): 293 s on 16 vCPUs (AMD EPYC).", "HSE06 single point with a search for lower states in the DFT code (249 atoms): 37 s on one H200.", "HISS single point with a search for lower states in the DFT code (249 atoms): 61 s on one H100.", "TASK single point with a search for lower states in the DFT code (249 atoms): 143 s on 16 vCPUs (AMD EPYC)."]}